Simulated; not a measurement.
{"material": "Ag(111) on MoSi-ended Mo₃Si(001) (A15 structure)", "family": "metal films on silicides and a germanide", "design": {"metal": "Ag(111)", "substrate": "Mo3Si(001):MoSi"}, "interface": "Ag(111) on MoSi-ended Mo₃Si(001) (A15 structure)", "metal_structure": "fcc", "model": "A clean film on a clean face, at 0 K. It is strained to a common cell with at least six of its atoms to a layer, and never to a smaller one or a multiple of that, even where the two lattices match, so it usually meets the face at many different sites. The work of adhesion is the work to part them, or twice the metal's surface energy if that is less. The contact angle follows from it by the Young–Dupré equation.", "method": "r²SCAN+rVV10 with PAW at 450 eV, in the DFT code. The learned potential PET-MAD searched for the face's reconstruction and the film's placing, and DFT relaxed the lowest that it found, with the ceramic's lower half held and the film's outer layers rigid. There is no dipole correction. Each material's crystal and surface energy, and an insulator's band edges, were calculated once beforehand, and aren't among this design's timed runs.", "check_against_measurements": {"summary": "No measurement of wetting was found for these crystals, so the values are unchecked. On insulating oxides and halides, the same method's changes were 0.73 J/m² off, against 0.84 for predicting none.", "properties": {}}, "warnings": ["This face's ending names its highest atoms, or an ionic crystal's highest cation, which needn't make up its whole outer plane."], "work_of_adhesion_J_per_m2": 2.48, "work_to_part_J_per_m2": 2.61, "work_to_part_before_sides_relax_J_per_m2": 2.75, "work_to_part_by_PET_MAD_J_per_m2": 2.19, "given_back_as_sides_relax_J_per_m2": {"film": 0.07, "ceramic": 0.07}, "contact_angle_degrees": 0, "metal_surface_energy_J_per_m2": 1.24, "ceramic_surface_energy_mean_of_both_faces_J_per_m2": 3.13, "first_layer_above_highest_ceramic_atom_angstrom": 2.37, "first_layer_to_nearest_ceramic_atom": {"Ag–Mo": {"least_angstrom": 2.83, "mean_angstrom": 3.02, "film_atoms": 10, "film_atoms_near_the_least": 9, "near_means_within_angstrom": 0.35}, "Ag–Si": {"least_angstrom": 2.49, "mean_angstrom": 3.23, "film_atoms": 10, "film_atoms_near_the_least": 3, "near_means_within_angstrom": 0.35}}, "in_the_top_angstrom_of_a_cell_of_the_bare_face": "1 Si and 2 Mo", "area_angstrom2": 71.3, "film_principal_strains": [0.0148, -0.0235], "angle_as_laid_between_film_shortest_in_plane_bond_and_face_shortest_repeat_degrees": 0.0, "k_mesh": [5, 2, 1], "crystals": ["Mo₃Si is indexed in Pm-3n, with a = 4.874 Å, as DFT relaxed it. It started from the Crystallography Open Database's entry 1539541, which PET-MAD relaxed first."], "structure_relaxed_by_PET_MAD": {"cell_angstrom": [[4.874, 0.0, 0.0], [0.0, 14.622, 0.0], [0.0, 0.0, 28.909]], "elements": ["Mo", "Mo", "Mo", "Mo", "Mo", "Mo", "Si", "Si", "Si", "Mo", "Mo", "Mo", "Mo", "Mo", "Mo", "Mo", "Mo", "Mo", "Si", "Si", "Si", "Mo", "Mo", "Mo", "Mo", "Mo", "Mo", "Mo", "Mo", "Mo", "Si", "Si", "Si", "Mo", "Mo", "Mo", "Mo", "Mo", "Mo", "Mo", "Mo", "Mo", "Si", "Si", "Si", "Mo", "Mo", "Mo", "Ag", "Ag", "Ag", "Ag", "Ag", "Ag", "Ag", "Ag", "Ag", "Ag", "Ag", "Ag", "Ag", "Ag", "Ag", "Ag", "Ag", "Ag", "Ag", "Ag", "Ag", "Ag", "Ag", "Ag", "Ag", "Ag", "Ag", "Ag", "Ag", "Ag", "Ag", "Ag", "Ag", "Ag", "Ag", "Ag", "Ag", "Ag", "Ag", "Ag"], "positions_angstrom": [[1.229, -0.015, 13.778], [1.227, 4.873, 13.807], [1.23, 9.759, 13.776], [3.638, 14.606, 13.778], [3.641, 4.872, 13.812], [3.638, 9.761, 13.777], [2.432, 12.184, 13.732], [2.433, 2.419, 13.838], [2.433, 7.329, 13.836], [4.871, 12.185, 12.824], [4.871, 2.434, 12.813], [4.871, 7.314, 12.814], [2.436, 10.963, 11.401], [2.437, 1.218, 11.424], [2.437, 6.091, 11.443], [2.435, 13.406, 11.402], [2.436, 3.655, 11.444], [2.435, 8.528, 11.424], [4.873, 0.0, 11.442], [4.872, 4.874, 11.459], [4.873, 9.748, 11.442], [0.0, 12.184, 10.326], [0.001, 2.438, 10.33], [0.001, 7.308, 10.33], [1.218, 0.0, 9.016], [1.218, 4.874, 9.016], [1.218, 9.748, 9.016], [3.656, 0.0, 9.016], [3.656, 4.874, 9.016], [3.656, 9.748, 9.016], [2.437, 12.185, 9.016], [2.437, 2.437, 9.016], [2.437, 7.311, 9.016], [4.874, 12.185, 7.788], [4.874, 2.437, 7.788], [4.874, 7.311, 7.788], [2.437, 10.961, 6.641], [2.437, 1.213, 6.641], [2.437, 6.087, 6.641], [2.437, 13.409, 6.641], [2.437, 3.661, 6.641], [2.437, 8.535, 6.641], [4.874, 14.622, 6.46], [4.874, 4.874, 6.46], [4.874, 9.748, 6.46], [0.002, 12.185, 5.5], [0.002, 2.436, 5.5], [0.002, 7.31, 5.5], [7.299, 15.177, 16.358], [4.867, 13.675, 16.278], [7.304, 18.072, 16.277], [4.864, 16.636, 15.802], [7.303, 20.938, 16.274], [4.872, 19.505, 16.423], [7.3, 23.836, 16.362], [4.863, 22.377, 15.812], [7.302, 26.82, 16.243], [4.867, 25.34, 16.269], [4.112, 15.144, 18.637], [6.541, 13.651, 18.669], [4.09, 18.005, 18.652], [6.51, 16.6, 18.641], [4.09, 21.01, 18.649], [6.546, 19.507, 18.71], [4.113, 23.872, 18.636], [6.511, 22.413, 18.642], [4.102, 26.818, 18.642], [6.54, 25.364, 18.668], [5.773, 15.12, 21.056], [3.336, 13.657, 21.056], [5.773, 18.044, 21.056], [3.336, 16.582, 21.056], [5.773, 20.969, 21.056], [3.336, 19.506, 21.056], [5.773, 23.893, 21.056], [3.336, 22.431, 21.056], [5.773, 26.818, 21.056], [3.336, 25.355, 21.056], [7.397, 15.12, 23.409], [4.96, 13.657, 23.409], [7.397, 18.044, 23.409], [4.96, 16.582, 23.409], [7.397, 20.968, 23.409], [4.96, 19.506, 23.409], [7.397, 23.893, 23.409], [4.96, 22.431, 23.409], [7.397, 26.817, 23.409], [4.96, 25.355, 23.409]]}, "structure_relaxed_by_DFT": {"cell_angstrom": [[4.874, 0.0, 0.0], [0.0, 14.622, 0.0], [0.0, 0.0, 28.909]], "elements": ["Mo", "Mo", "Mo", "Mo", "Mo", "Mo", "Si", "Si", "Si", "Mo", "Mo", "Mo", "Mo", "Mo", "Mo", "Mo", "Mo", "Mo", "Si", "Si", "Si", "Mo", "Mo", "Mo", "Mo", "Mo", "Mo", "Mo", "Mo", "Mo", "Si", "Si", "Si", "Mo", "Mo", "Mo", "Mo", "Mo", "Mo", "Mo", "Mo", "Mo", "Si", "Si", "Si", "Mo", "Mo", "Mo", "Ag", "Ag", "Ag", "Ag", "Ag", "Ag", "Ag", "Ag", "Ag", "Ag", "Ag", "Ag", "Ag", "Ag", "Ag", "Ag", "Ag", "Ag", "Ag", "Ag", "Ag", "Ag", "Ag", "Ag", "Ag", "Ag", "Ag", "Ag", "Ag", "Ag", "Ag", "Ag", "Ag", "Ag", "Ag", "Ag", "Ag", "Ag", "Ag", "Ag"], "positions_angstrom": [[1.225, -0.001, 13.769], [1.217, 4.873, 13.776], [1.225, 9.746, 13.767], [3.639, 14.621, 13.768], [3.65, 4.873, 13.778], [3.639, 9.746, 13.766], [2.433, 12.184, 13.697], [2.433, 2.431, 13.78], [2.433, 7.316, 13.777], [4.871, 12.184, 12.849], [4.871, 2.428, 12.814], [4.871, 7.318, 12.815], [2.434, 10.963, 11.401], [2.435, 1.224, 11.417], [2.434, 6.093, 11.421], [2.434, 13.405, 11.402], [2.435, 3.653, 11.421], [2.435, 8.522, 11.415], [4.872, -0.005, 11.428], [4.871, 4.873, 11.437], [4.872, 9.751, 11.427], [-0.002, 12.185, 10.346], [-0.002, 2.437, 10.337], [-0.002, 7.31, 10.337], [1.218, 0.0, 9.016], [1.218, 4.874, 9.016], [1.218, 9.748, 9.016], [3.656, 0.0, 9.016], [3.656, 4.874, 9.016], [3.656, 9.748, 9.016], [2.437, 12.185, 9.016], [2.437, 2.437, 9.016], [2.437, 7.311, 9.016], [4.874, 12.185, 7.788], [4.874, 2.437, 7.788], [4.874, 7.311, 7.788], [2.437, 10.961, 6.641], [2.437, 1.213, 6.641], [2.437, 6.087, 6.641], [2.437, 13.409, 6.641], [2.437, 3.661, 6.641], [2.437, 8.535, 6.641], [4.874, 14.622, 6.46], [4.874, 4.874, 6.46], [4.874, 9.748, 6.46], [0.002, 12.185, 5.5], [0.002, 2.436, 5.5], [0.002, 7.31, 5.5], [7.302, 15.146, 16.296], [4.868, 13.651, 16.206], [7.304, 18.066, 16.172], [4.864, 16.592, 15.835], [7.304, 20.948, 16.169], [4.873, 19.508, 16.332], [7.302, 23.874, 16.296], [4.864, 22.424, 15.843], [7.302, 26.824, 16.183], [4.868, 25.375, 16.192], [4.117, 15.144, 18.542], [6.544, 13.645, 18.578], [4.093, 18.004, 18.54], [6.518, 16.608, 18.538], [4.094, 21.01, 18.54], [6.553, 19.507, 18.586], [4.12, 23.871, 18.537], [6.52, 22.406, 18.537], [4.107, 26.817, 18.556], [6.543, 25.37, 18.576], [5.775, 15.12, 20.914], [3.338, 13.658, 20.914], [5.775, 18.044, 20.914], [3.338, 16.582, 20.914], [5.775, 20.969, 20.914], [3.338, 19.506, 20.914], [5.775, 23.893, 20.914], [3.338, 22.431, 20.914], [5.775, 26.818, 20.914], [3.338, 25.356, 20.914], [7.4, 15.12, 23.267], [4.963, 13.658, 23.267], [7.4, 18.044, 23.267], [4.963, 16.582, 23.267], [7.4, 20.969, 23.267], [4.963, 19.506, 23.267], [7.4, 23.893, 23.267], [4.963, 22.431, 23.267], [7.4, 26.818, 23.267], [4.963, 25.355, 23.267]]}, "work_of_adhesion_is_capped": "The calculated work to part is larger than the metal's own work of cohesion, so the work of adhesion is the latter. The work to part is the interface's, and a margin of under about 0.1 J/m² doesn't settle which would break first.", "run_times": ["search of a film's placings with PET-MAD (88 atoms): 60 s on 16 vCPUs (AMD EPYC).", "r²SCAN+rVV10 relaxation of a slab, 5 runs (40 to 88 atoms): 87 to 513 s each on 16 vCPUs (AMD EPYC, Intel Xeon)."]}